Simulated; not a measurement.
{"formula": "ZrIn2", "space_group": "I4_1/amd", "property": "phonon spectrum", "method": {"name": "harmonic phonons by finite displacements in r²SCAN", "program": "The DFT code for the forces and phonopy 4.13 for the interpolation, with our own scripts for the force constants and sums", "known_error": "In our tests on crystals that r²SCAN makes metals without moments, the entropy at 298 K was typically 2% from the measured one and at worst 13% too low (13 crystals), the highest optical frequency at Γ, without any longitudinal shift, typically 4% and at worst 14% (14), and the zone's boundary wasn't tested."}, "notes": ["The force constants are from frozen waves at 10 distinct wavevectors, on a superlattice that is at least 12 Å across.", "The electrons are smeared by 0.15 eV, which weakens any anomaly that comes from the Fermi surface.", "The sums over the modes are given whether or not the crystal survives to each temperature, and leave out anharmonicity, thermal expansion and the electrons' part.", "The k-points can move a metal's low modes far: in our tests a denser mesh raised one by half in one metal, and made a large imaginary one real in another.", "An instability that the Fermi surface causes between the calculated wavevectors could be missed, as could a weak one to a uniform strain.", "The Debye temperature is that of a Debye spectrum with the same mean frequency, and can lie far from the usual one, which rests on the sound waves.", "The dispersion's lines are in the reciprocal axes of the conventional cell, and run from Γ up to the wave that doubles the primitive cell.", "Wavevectors q are in the reciprocal axes of the conventional cell."], "structure": {"origin_choice": 2, "cell": {"a": 4.406, "c": 27.369}, "sites": [["Zr", "8e", 0, 0.25, 0.2979], ["In", "8e", 0, 0.25, 0.1246], ["In", "8e", 0, 0.25, 0.787]], "relaxed_in": "r²SCAN", "starting_structure": "a calculated one from the Materials Project"}, "values": {"has_imaginary_modes": false, "highest_frequency_cm-1": 201, "optical_frequencies_at_gamma_cm-1": [56, 56, 62, 62, 90, 92, 96, 96, 104, 104, 112, 112, 113, 114, 116, 118, 127, 131, 131, 136, 136, 154, 166, 166, 170, 173, 180, 180, 187, 194, 194, 197, 197], "frequencies_at_zone_boundary_cm-1": {"q = (0, 0, 1)": [28, 28, 33, 33, 51, 51, 81, 81, 86, 86, 109, 109, 109, 109, 110, 110, 115, 115, 124, 124, 128, 128, 140, 140, 159, 159, 164, 164, 181, 181, 182, 182, 194, 194, 197, 197], "q = (1/2, 1/2, 0)": [48, 48, 80, 80, 81, 81, 82, 82, 89, 89, 92, 92, 94, 94, 106, 106, 112, 112, 118, 118, 122, 122, 146, 146, 148, 148, 169, 169, 170, 170, 189, 189, 189, 189, 201, 201], "q = (1/2, 0, 1/2)": [75, 76, 77, 82, 84, 88, 88, 91, 94, 101, 103, 108, 108, 108, 110, 115, 115, 115, 118, 133, 135, 143, 143, 145, 148, 148, 148, 156, 166, 168, 168, 170, 181, 182, 184, 184]}, "dispersion_cm-1": {"(ζ, 0, 0)": {"ζ = 0": [0, 0, 0, 56, 56, 62, 62, 90, 93, 96, 96, 104, 104, 112, 112, 113, 114, 116, 119, 127, 131, 131, 136, 136, 154, 166, 166, 170, 173, 180, 180, 187, 194, 194, 197, 197], "ζ = 1/2": [75, 76, 78, 81, 85, 87, 88, 91, 95, 100, 104, 107, 108, 108, 110, 114, 116, 116, 117, 133, 135, 142, 143, 145, 148, 148, 148, 156, 166, 168, 169, 170, 181, 182, 184, 184], "ζ = 1": [28, 28, 33, 33, 51, 51, 81, 81, 86, 86, 109, 109, 109, 109, 110, 110, 115, 115, 124, 124, 128, 128, 140, 140, 159, 159, 164, 164, 181, 181, 182, 182, 194, 194, 197, 197]}, "(ζ, ζ, 0)": {"ζ = 0": [0, 0, 0, 56, 56, 62, 62, 90, 93, 96, 96, 104, 104, 112, 112, 113, 114, 116, 119, 127, 131, 131, 136, 136, 154, 166, 166, 170, 173, 180, 180, 187, 194, 194, 197, 197], "ζ = 1/4": [52, 62, 64, 71, 73, 76, 86, 96, 99, 99, 103, 106, 106, 108, 109, 112, 112, 117, 125, 126, 127, 135, 136, 137, 146, 151, 154, 156, 172, 173, 182, 183, 187, 187, 193, 193], "ζ = 1/2": [48, 48, 80, 80, 81, 81, 82, 82, 89, 89, 92, 92, 94, 94, 106, 106, 112, 112, 118, 118, 122, 122, 146, 146, 148, 148, 169, 169, 170, 170, 189, 189, 189, 189, 201, 201]}, "(0, 0, ζ)": {"ζ = 0": [0, 0, 0, 56, 56, 62, 62, 90, 93, 96, 96, 104, 104, 112, 112, 113, 114, 116, 119, 127, 131, 131, 136, 136, 154, 166, 166, 170, 173, 180, 180, 187, 194, 194, 197, 197], "ζ = 1/2": [15, 15, 26, 45, 45, 72, 72, 73, 92, 92, 103, 106, 106, 112, 112, 112, 113, 116, 120, 126, 129, 129, 138, 138, 155, 165, 165, 165, 177, 180, 180, 185, 194, 194, 197, 197], "ζ = 1": [28, 28, 33, 33, 51, 51, 81, 81, 86, 86, 109, 109, 109, 109, 110, 110, 115, 115, 124, 124, 128, 128, 140, 140, 159, 159, 164, 164, 181, 181, 182, 182, 194, 194, 197, 197]}}, "density_of_states": {"bin_width_cm-1": 20, "percent_of_modes": [0, 1, 3, 10, 16, 22, 13, 10, 12, 13, 0]}, "mean_frequency_cm-1": 125, "mean_frequency_by_element_cm-1": {"Zr": 146, "In": 115}, "debye_temperature_of_the_mean_frequency_K": 240, "widest_gap_cm-1": 0, "zero_point_energy_meV_per_atom": 23.3, "vibrational_free_energy_meV_per_atom": {"50 K": 23, "100 K": 17, "200 K": -7, "298 K": -42, "600 K": -195, "1000 K": -458}, "vibrational_entropy_J_per_K_mol_atoms": {"50 K": 4.8, "100 K": 15.1, "200 K": 30.0, "298 K": 39.4, "600 K": 56.6, "1000 K": 69.2}, "isochoric_heat_capacity_J_per_K_mol_atoms": {"50 K": 10.2, "100 K": 19.0, "200 K": 23.2, "298 K": 24.1, "600 K": 24.7, "1000 K": 24.9}, "isochoric_specific_heat_at_298_K_J_per_g_K": 0.226, "mean_on_site_force_constant_N_per_m": {"Zr": 124, "In": 98}, "rms_displacement_along_one_axis_at_298_K_Å": {"Zr": 0.077, "In": 0.085}, "rms_displacement_along_one_axis_at_0_K_Å": {"Zr": 0.038, "In": 0.038}, "rms_displacement_by_axis_at_298_K_Å": {"Zr": {"c": 0.075, "perpendicular to c": 0.078}, "In": {"c": 0.087, "perpendicular to c": 0.084}}}, "ground_state": {"method": "r²SCAN", "program": "dft", "energy_above_hull_meV_per_atom": 0, "magnetic_order": "none"}, "notes_on_the_results": {"notes": ["The zone's boundary is listed only where a wave doubles the cell. The softest mode there has 73% of its kinetic energy on In and 27% on Zr, and moves the atoms mostly perpendicular to c.", "The spectrum has no gap wider than 6 cm⁻¹."]}, "run_times": {"this_property": ["r²SCAN single point (12 atoms, 512 k-points): 33 s on 4 vCPUs (AMD EPYC).", "r²SCAN single point, 60 runs: from 36 s (12 atoms, 512 k-points) to 5.0 min (48 atoms, 128 k-points) on 16 vCPUs, summing to 2.7 h.", "phonopy, phonon spectrum and thermal properties from given force constants (12 atoms): 2 s on 4 vCPUs (AMD EPYC).", "phonopy, phonon density of states from given force constants (12 atoms): 2 s on 4 vCPUs (AMD EPYC).", "phonopy, phonon dispersion from given force constants (12 atoms): 2 s on 4 vCPUs (AMD EPYC).", "Together these used 44 vCPU-hours."]}}